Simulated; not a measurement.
{"formula": "La3Ag2Al9", "space_group": "Immm", "property": "plasma frequency and Fermi velocity", "method": {"name": "r²SCAN", "program": "The DFT code and BoltzTraP2 26.3.1", "known_error": "In our tests on 28 metals, its plasma frequencies missed the measured ones by 13% in the median and were mostly too high, most of all in the magnets Fe and FeSn, at 1.7 and 2.6 times the measured."}, "notes": ["BoltzTraP2 interpolated the bands from 2236 irreducible k-points. The sums over the Fermi surface are at 300 K, without spin–orbit coupling. The plasma frequency is Drude's, unscreened. All electrons are taken to have one mean free path λ, which isn't calculated. Correlations that make electrons heavier are left out."], "structure": {"cell": {"a": 4.471, "b": 10.207, "c": 12.949}, "sites": [["La", "2a", 0, 0, 0], ["La", "4i", 0, 0, 0.3132], ["Ag", "4h", 0, 0.2193, 0.5], ["Al", "2d", 0.5, 0, 0.5], ["Al", "8l", 0, 0.276, 0.1298], ["Al", "8l", 0, 0.3679, 0.3344]], "relaxed_in": "r²SCAN", "starting_structure": "a calculated one from the Alexandria database"}, "values": {"plasma_frequency_eV": 2.96, "rms_fermi_velocity_1e5_m_per_s": 4.06, "resistivity_times_mean_free_path_1e-16_ohm_m2": 24.9, "lowest_plasma_frequency_eV": 2.61, "highest_plasma_frequency_eV": 3.14, "resistivity_times_mean_free_path_along_best_axis_1e-16_ohm_m2": 22.3, "resistivity_times_mean_free_path_along_worst_axis_1e-16_ohm_m2": 31.0}, "ground_state": {"method": "r²SCAN", "program": "dft", "energy_above_hull_meV_per_atom": 54, "magnetic_order": "none"}, "notes_on_the_results": {"notes": ["The plasma frequency is 3.14 eV along a, 3.12 along b and 2.61 along c, with a root mean square of 2.96. On their own k-mesh, these sums have 0.43 states per eV and atom at the Fermi level.", "The resistivity times λ is 22.3 × 10⁻¹⁶ Ω m² along a, 23.0 along b and 31.0 along c, with a harmonic mean of 24.9."]}, "run_times": {"this_property": ["r²SCAN single point with band energies, 10 runs (14 atoms, 160 k-points): from 10 s (bands at 54 k-points) to 48 s (bands at 1,118 k-points) on 16 vCPUs (AMD EPYC), summing to 4.0 min.", "BoltzTraP2, band interpolation and Boltzmann transport, 5 runs (14 atoms, 6 bands): from 4 s (54 irreducible k-points) to 42 s (2,236 irreducible k-points) on 4 vCPUs (AMD EPYC), summing to 64 s.", "Together these used 68 vCPU-minutes."]}}